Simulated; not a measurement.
{"formula": "Cs2BeO2", "space_group": "P2_1/c", "property": "refractive index and optical absorption", "method": {"name": "r²SCAN by independent particles, moved to HSE06's gap, without excitons, local fields, phonons or spin–orbit coupling", "program": "dft", "known_error": "In our tests on 54 crystals with direct gaps over 1.2 eV, it missed the refractive index measured below the gap by 3% on average, while Abbe numbers were about a quarter too high, and absorption near the edge was often only half the measured."}, "notes": ["The onsets rest on HSE06's gap, which is too narrow in such oxides, and leave out excitons, which lower a real edge and so take back some of that error: little of it in MgO, and more than all of it in cubic Li₂O.", "The remaining notes are on the crystal's structure and ground state.", "The gap in r²SCAN is typically 20 to 30% too narrow, by our tests."], "structure": {"cell": {"a": 8.245, "b": 6.071, "c": 11.909, "beta": 131.8}, "sites": [["Cs", "4e", 0.1182, 0.0432, 0.2242], ["Cs", "4e", 0.3037, 0.5897, 0.1213], ["Be", "4e", 0.4091, 0.0554, 0.0239], ["O", "4e", 0.2778, 0.1224, 0.0641], ["O", "4e", 0.3368, 0.5828, 0.3833]], "relaxed_in": "r²SCAN", "starting_structure": "a calculated one from the Materials Project"}, "values": {"refractive_index_at_long_wavelengths": 1.73, "electronic_permittivity": 3.01, "refractive_index_at_589_nm": 1.76, "refractive_index_at_589_nm_by_polarisation": {"at 12° from a": 1.74, "along b": 1.75, "at 54° from c": 1.81}, "birefringence_at_long_wavelengths": 0.057, "birefringence_at_589_nm": 0.068, "abbe_number": 34, "onset_of_direct_absorption_at_1_per_μm_eV": 4.64, "onset_above_band_gap_eV": 0.5, "onset_of_direct_absorption_at_10_per_μm_eV": 5.33, "direct_absorption_at_589_nm_per_μm": 0, "efficiency_of_an_ideal_solar_cell_0.5_μm_thick_by_direct_absorption_percent": 0.0}, "ground_state": {"method": "r²SCAN", "program": "dft", "energy_above_hull_meV_per_atom": 0, "magnetic_order": "none"}, "notes_on_the_results": {"notes": ["Every transition is moved up by 0.80 eV, which makes the least direct gap 4.18 eV, as in HSE06. The band gap in HSE06 is 4.13 eV, and without phonons nothing is absorbed between the two.", "The transition across r²SCAN's least direct gap, at Γ, is forbidden or nearly so: its Kane energy 2|p|²/m is under 0.01 eV. The first transition at that point whose mean Kane energy is 1 eV or more lies 0.46 eV higher.", "Direct absorption that is under 1 per μm, but can still matter in a thick piece, begins at the least direct gap of 4.18 eV.", "Some polarisation reaches 1 per μm at 4.51 eV, and at 5.08 eV all of them do, a spread of 0.57 eV. The first polarisation lies at 65° from a and the last at 22° from a, 87° apart.", "Up to 11 eV, the mean ε₂, smoothed by 0.1 eV, has peaks of 2.1 at 6.3 eV and 2.5 at 8.1 eV."]}, "run_times": {"this_property": ["HSE06 single point with band energies (20 atoms, 18 k-points, bands at 6 k-points): 21 s on 16 vCPUs (Intel Xeon).", "r²SCAN single point with independent-particle optics (20 atoms, 48 k-points, 24-point k-mesh for the optics, 148 bands, k·p interpolation between the k-points): 2.3 min on 4 vCPUs (Intel Xeon).", "r²SCAN single point with independent-particle optics (20 atoms, 48 k-points, 1 k-point for the optics, 38 empty bands): 44 s on 4 vCPUs (Intel Xeon).", "Together these used 18 vCPU-minutes."]}}